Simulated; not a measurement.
{"formula": "Ag3(O2)F2", "space_group": "C2/m", "property": "magnetocrystalline anisotropy and orbital moments", "method": {"name": "r²SCAN with spin–orbit coupling, by second variation with a local stand-in for r²SCAN's exchange–correlation kernel in the spins' response", "program": "dft", "known_error": "On 20 ferromagnetic metals in our tests, given their measured structures and orders, it had the measured easy direction for 15 and the anisotropy constant within a factor of two for 10, but another order can reverse its sign."}, "notes": ["These values belong to the calculated collinear order, which may well not be the real one, and another order would have others.", "The finest k-mesh has 4,000 points, with 63 empty bands and a smearing of 0.1 eV.", "An element's sites are numbered as they come in the structure.", "The remaining notes are on the crystal's structure and ground state.", "r²SCAN can give a metal moments that are too large, or that the real one lacks, and can choose the wrong order."], "caution": "The crystal's structure or ground state is in some doubt; see the notes after the results.", "values": {"anisotropy_constant_MJ_per_m3": null}, "structure": {"cell": {"a": 7.188, "b": 3.668, "c": 7.206, "beta": 92.64}, "sites": [["Ag", "2a", 0, 0, 0], ["Ag", "4i", 0.3286, 0, 0.709], ["O", "4i", 0.0866, 0, 0.466], ["F", "4i", 0.3396, 0, 0.1485]], "relaxed_in": "r²SCAN", "starting_structure": "a calculated one from the Alexandria database"}, "ground_state": {"method": "r²SCAN", "program": "dft", "energy_above_hull_meV_per_atom": 104, "magnetic_order": "ferromagnetic", "kind_of_order_is_decided_in_this_method": false}, "notes_on_the_results": {"notes": ["None of the figures below is given as a value, since it is an oxide or a halide that comes out as a metal, which is often false and then spoils the anisotropy.", "Spin–orbit coupling is added to the collinear state by second variation. In r²SCAN the spin moments within atomic spheres are Ag2 0.12, O 0.28 μB. The net spin moment gives μ₀M = 0.12 T.", "The easiest direction comes out as [−0.15 0 1]. Spins along b cost 0.0194 meV per magnetic atom more, and along [1 0 0.19], the hardest, 0.1242. The barrier between the first two is K = 0.065 MJ/m³, to within about 0.019 from the k-points and their smearing.", "Orbital moments within atomic spheres, in second variation, with the spins along [−0.15 0 1] and then along b, and positive where parallel to the atom's spin: Ag2 0.020 and 0.017; O −0.004 and 0.000 μB.", "The remaining notes are on the crystal's structure and ground state.", "The magnetic order is undecided, since the lowest states are too close to rank with confidence.", "The crystal's O₂ or O₃ groups have unpaired electrons, which r²SCAN spreads into a band. The superoxides of K, Rb and Cs are really insulators (Kováčik et al., 2012, arXiv:1206.1423), and this crystal may well be one too."]}, "run_times": {"this_property": ["r²SCAN single point with force-theorem magnetic anisotropy, 2 runs (7 atoms, 500 k-points, spin-polarised): 23 s and 81 s (4,000-point k-mesh for the non-self-consistent bands) on 16 vCPUs (AMD EPYC).", "pymatgen, Ewald sums of magnetic dipoles: 1 s on 4 vCPUs (Intel Xeon).", "Together these used 28 vCPU-minutes."]}}